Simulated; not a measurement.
{"formula": "ScIr2Ga", "space_group": "P4/mmm", "property": "surface energy and work function", "of": {"face": "(0 0 1)", "termination": "half a plane of ScGa, with 2 Ir at 1.68 Å beneath it as cut"}, "method": {"name": "r²SCAN on a slab", "program": "dft", "known_error": "In our r²SCAN tests, work functions were 0.2 eV too low on average and up to 0.7 (37 faces of 16 crystals), and five elements' mean surface energies within 21% of measurement; compounds' are untested."}, "notes": ["The surface stress is rough: in our test on one face of a metal, it went from 0.8 to 1.9 N/m with the mesh and the thickness.", "The cut leaves half of one plane on each side, and a face that ends in a whole plane can have very different values.", "The cut breaks 22.4 Ir–Ga (2.70 Å), 22.4 Sc–Ir (2.70 Å), 11.2 Sc–Ga (2.99 Å) and 5.6 Sc–Sc (3.37 Å) bonds per nm², for the two new faces together.", "The slab is bare and stoichiometric. A learned potential (PET-OMat) chose its cut and starting positions, from which r²SCAN relaxed it. A reconstruction may have been missed, and no other thickness was tried.", "The values leave out spin–orbit coupling."], "structure": {"cell": {"a": 4.223, "c": 3.37}, "sites": [["Sc", "1a", 0, 0, 0], ["Ir", "2e", 0, 0.5, 0.5], ["Ga", "1c", 0.5, 0.5, 0]], "relaxed_in": "r²SCAN", "starting_structure": "a calculated one from the Alexandria database", "slab": {"atoms": 40, "thickness_A": 16.8, "surface_cell": {"a": 5.97, "b": 5.97, "gamma": 90.0}}}, "values": {"surface_energy_J_per_m2": 2.19, "work_function_eV": 3.03, "tensile_surface_stress_averaged_over_directions_N_per_m": 3.6, "outer_atoms_move_out_from_slab_middle_A": {"Sc": -0.13, "Ga": -0.52}}, "ground_state": {"method": "r²SCAN", "program": "dft", "energy_above_hull_meV_per_atom": 11, "magnetic_order": "none"}, "notes_on_the_results": {"notes": ["The remaining notes are on the crystal's structure and ground state.", "The crystal lies 11 meV per atom above another structure of this formula, one from the Materials Project in space group Fm-3m."]}, "run_times": {"this_property": ["The learned potential PET-OMat, first guess at the structure, which DFT may not use (4 atoms): 13 s on 4 vCPUs (Intel Xeon).", "The learned potential PET-OMat, screening and relaxations of candidate slabs, 3 runs (at most 112 atoms): from 20 s (1 face) to 2.2 min (13 faces) on 16 vCPUs (AMD EPYC), summing to 3.1 min.", "r²SCAN relaxation in a fixed cell, 3 runs (cell with vacuum): from 35 s (16 atoms, 99 k-points, 4 steps) to 78 s (28 atoms, 49 k-points, 7 steps) on 16 vCPUs (Intel Xeon), summing to 3.0 min.", "r²SCAN single point, 3 runs (cell with vacuum): from 45 s (16 atoms, 221 k-points) to 60 s (28 atoms, 100 k-points) on 16 vCPUs (Intel Xeon), summing to 2.7 min.", "r²SCAN single point, 3 runs: from 30 s (4 atoms, 3,536 k-points) to 34 s (4 atoms, 2,900 k-points) on 4 vCPUs (Intel Xeon), summing to 97 s.", "Together these used 2.5 vCPU-hours.", "These runs were for 3 cuts of its faces together."]}}